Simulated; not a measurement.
{"formula": "Sr3CaRu2O9", "space_group": "P2_1/c", "property": "magnetocrystalline anisotropy and orbital moments", "method": {"name": "r²SCAN with spin–orbit coupling, in the projected form, by second variation, without the spins' canting", "program": "dft", "known_error": "On insulators with first-row d³ or high-spin d⁵ ions in our tests, it missed the measured anisotropy by up to 0.35 meV per magnetic atom. On eight of those in the DFT code, second variation missed by up to 0.13 meV, which was half of that crystal's measured value, and gave the wrong sign for one with a tiny anisotropy. r²SCAN has no unique form for spins that can tilt. On 60 random magnets with small cells, in the DFT code but with older PAW data and coarser k-meshes, the spin–orbit part in its multicollinear form, which we trust less, differed from the projected form's by a median of 21%, and had the other sign for 6."}, "notes": ["With 4d and 5d ions we have set three insulators against measurements, whose sizes are uncertain by a factor of two or three. For SrRu₂O₆ and NaOsO₃ r²SCAN gave the measured easy axis, but a smaller size, by up to about five times, or fifteen with canting left out. For (NH₄)₂ReF₆, with rubidium standing in for its ammonium, it gave about twice the size that a powder's susceptibility suggests, and the other sign.", "The anisotropy is for 0 K, and includes the dipolar energy. We haven't tested the orbital moments against measurements.", "The remaining notes are on the crystal's structure and ground state.", "r²SCAN can choose the wrong magnetic order, or give one to a crystal that really has none."], "caution": "Some of these results are doubtful; see the notes after them.", "values": {"anisotropy_constant_MJ_per_m3": 0.29, "anisotropy_energy_meV_per_magnetic_atom": 0.18, "easy_axis": "[1 0 0.11]", "hard_axis": "[−0.05 0 1]", "direction_is_clear_of_the_known_error": false, "orbital_moments_μB": {"spins along [1 0 0.11]": {"Ru1": -0.016, "Ru2": -0.017, "O1": 0.003, "O2": 0.006, "O3": 0.007, "O7": 0.008, "O8": 0.007, "O9": 0.002}, "spins along b": {"Ru1": -0.015, "Ru2": -0.015, "O1": 0.005, "O2": 0.002, "O3": 0.01, "O7": 0.002, "O8": 0.005, "O9": 0.01}}}, "structure": {"cell": {"a": 14.018, "b": 5.702, "c": 9.85, "beta": 89.99}, "sites": [["Sr", "4e", 0.0834, 0.0298, 0.6669], ["Sr", "4e", 0.2517, 0.5323, 0.4943], ["Sr", "4e", 0.4124, 0.0297, 0.3326], ["Ca", "2a", 0, 0, 0], ["Ca", "2b", 0.5, 0, 0], ["Ru", "4e", 0.169, 0.5017, 0.8299], ["Ru", "4e", 0.3303, 0.0029, 0.6632], ["O", "4e", 0.0714, 0.1969, 0.3972], ["O", "4e", 0.094, 0.7332, 0.3744], ["O", "4e", 0.115, 0.0132, 0.1554], ["O", "4e", 0.2281, 0.5112, 0.0188], ["O", "4e", 0.25, 0.218, 0.7816], ["O", "4e", 0.2719, 0.719, 0.7591], ["O", "4e", 0.3833, 0.2331, 0.0765], ["O", "4e", 0.4053, 0.6992, 0.0547], ["O", "4e", 0.4276, 0.011, 0.797]], "relaxed_in": "r²SCAN", "starting_structure": "a measured one from the Crystallography Open Database"}, "ground_state": {"method": "r²SCAN", "program": "dft", "energy_above_hull_meV_per_atom": 0, "magnetic_order": "antiferromagnetic"}, "notes_on_the_results": {"notes": ["In the calculated order, spins are opposed in all of the Ru1–Ru2 pairs at 3.99 Å and in none of the Ru2–Ru2 pairs at 5.67 Å. An element's sites are numbered as they come in the structure. The real crystal's pattern can be another.", "Spin–orbit coupling is added to the collinear state by second variation. In r²SCAN the spin moments within atomic spheres are Ru1 ±1.43, Ru2 ±1.44, O1 ±0.14, O2 ±0.14, O3 ±0.15, O7 ±0.15, O8 ±0.14, O9 ±0.14 μB. Without spin–orbit coupling, and on a rough k-mesh, the gap is about 1.3 eV.", "The easiest direction comes out as [1 0 0.11]. Spins along b cost 0.177 meV per magnetic atom more, and along [−0.05 0 1], the hardest, 0.195. The barrier between the first two is K = 0.288 MJ/m³. In our tests on insulators semilocal functionals have missed by as much as this K, so which direction is easiest is in some doubt.", "In meV per magnetic atom, the energy along b less that along [1 0 0.11] is made of +0.185 from spin–orbit coupling in second variation and −0.008 from the dipolar fields between the atoms (without a sample's shape). Half the change in each element's spin–orbit energy is Sr +0.002, Ca −0.001, Ru +0.188, O −0.002. That splits what two elements cause together equally between them, and would add up to the first part if second order were exact.", "Orbital moments are means over a site's atoms, projected on orthogonalised (Löwdin) atomic orbitals, in second variation, and positive where parallel to the atom's spin.", "The dipolar part is summed over the spin density of the run without spin–orbit coupling. It leaves out each atom's field on itself, taking an atom to be all the points that lie nearest to it.", "In its projected form, r²SCAN sees the spin density only along the direction that is being tested, so a tilt of the spins away from that direction has no exchange field. Symmetry lets the spins cant when they lie along some of these directions. The projected form leaves out the energy of that canting, which can exceed the whole anisotropy, and reverse its sign. Second variation in the multicollinear form, which includes canting but can also give an ion a false anisotropy, above all one of spin ½, would make the whole energy along b less that along [1 0 0.11] +0.197 meV per magnetic atom, in place of +0.177.", "The finest k-mesh has 144 points, with a smearing of 0.05 eV. The directions are compared by their free energies at that smearing. The PAW data and the cutoff, of 594 eV, are the defaults of the DFT code.", "The remaining notes are on the crystal's structure and ground state.", "Without a U, the gap in r²SCAN of a compound with moments on an open d shell can be several times too narrow.", "The ground state leaves out spin–orbit coupling, which is strong on Ru, and can change or remove the moments, and with them the order and any gap."]}, "run_times": {"this_property": ["r²SCAN single point (60 atoms, 18 k-points, spin-polarised): 63 s on 16 vCPUs (Intel Xeon).", "NumPy and SciPy, dipolar sum over the spin density: 3.1 min on 16 vCPUs (Intel Xeon).", "r²SCAN single point with force-theorem magnetic anisotropy, continued from the converged state, 3 runs (60 atoms, 18 k-points, spin-polarised): from 3.5 min to 13 min (144-point k-mesh for the non-self-consistent bands) on 16 vCPUs (Intel Xeon), summing to 27 min.", "Together these used 8.4 vCPU-hours."]}}